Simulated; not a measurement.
{"formula": "BaSrMgSe3", "space_group": "Pnma", "property": "band gap", "method": {"name": "HSE06, without phonons or spin–orbit coupling, but for the values that name the coupling", "program": "dft", "known_error": "In our tests on 150 semiconductors to which it gave 1 to 4 eV, HSE06 missed the measured gap by 0.3 eV on average, and was up to about 1 eV too narrow in ionic ones."}, "notes": ["The change that spin–orbit coupling makes to the gap is from HSE06 made self-consistent with it.", "In our tests on 16 gaps under 4 eV, HSE06 with the coupling was 0.2 eV narrower than measured on average, and it can be 1 eV narrower in an ionic crystal."], "values": {"band_gap_eV": 3.03, "gap_type": "direct", "valence_top_at": "Γ", "conduction_bottom_at": "Γ", "least_direct_gap_eV": 3.03, "band_gap_with_spin_orbit_eV": 2.92, "least_direct_gap_with_spin_orbit_eV": 2.92}, "structure": {"cell": {"a": 9.061, "b": 4.327, "c": 17.798}, "sites": [["Ba", "4c", 0.233, 0.25, 0.0419], ["Sr", "4c", 0.0765, 0.25, 0.7816], ["Mg", "4c", 0.125, 0.25, 0.3656], ["Se", "4c", 0.013, 0.25, 0.5996], ["Se", "4c", 0.1841, 0.25, 0.2265], ["Se", "4c", 0.3813, 0.25, 0.4208]], "relaxed_in": "r²SCAN+rVV10", "starting_structure": "a calculated one from the Open Quantum Materials Database"}, "ground_state": {"method": "r²SCAN+rVV10", "program": "dft", "energy_above_hull_meV_per_atom": 30, "band_gap_eV": 2.56, "magnetic_order": "none"}, "run_times": {"this_property": ["HSE06 single point with band energies (24 atoms, 18 k-points, bands at 7 k-points): 48 s on 32 vCPUs (AMD EPYC).", "HSE06 single point with band energies (24 atoms, 8 k-points, bands at 5 k-points): 37 s on 16 vCPUs (AMD EPYC).", "r²SCAN+SOC single point with band energies (24 atoms, 12 k-points, with a search for the band edges over many further k-points): 25 s on 16 vCPUs (AMD EPYC).", "HSE06+SOC single point (24 atoms, 8 k-points): 95 s on 32 vCPUs (AMD EPYC).", "r²SCAN single point (24 atoms, 12 k-points): 13 s on 4 vCPUs (AMD EPYC).", "r²SCAN single point (24 atoms, 72 k-points): 16 s on 16 vCPUs (AMD EPYC).", "r²SCAN single point with band energies (24 atoms, 12 k-points, bands at 32 k-points): 19 s on 16 vCPUs (AMD EPYC).", "r²SCAN single point with band energies, 2 runs (24 atoms, 12 k-points): 21 s (bands at 6 k-points) and 26 s (bands at 10 k-points) on 4 vCPUs (AMD EPYC).", "Together these used 1.8 vCPU-hours."]}}